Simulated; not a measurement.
{"capacitor": "A film of polar (Pca2₁) HfO₂ (001), 8 cation planes thick, at the polar bulk's lattice, between CoAl(110) electrodes", "model": "It's a periodic stack at 0 K, which starts as one domain with abrupt, coherent interfaces, though the search may move their outermost anions. One slab of the electrode joins the film's top to the next image's bottom, which shorts the capacitor. The cell's area is 78.5 Å², each plane has 6 of the film's cations, and the electrodes are strained onto it. Unless a change is named, the film starts stoichiometric, with each face ending in half of a plane of O, one for each outermost cation. Polarisation is counted from the cubic fluorite's, with every O kept between its two planes of cations.", "method": "Plane-wave PAW DFT in VASP 6.6.1 at 520 eV, with 2 irreducible k-points, Gaussian smearing of 0.15 eV and no spin. For each face the learned potential PET-MAD proposed structures, from a basin-hopping search of the registry and the outermost atoms' places, at one orientation of the electrode. Where it found several low ones, they were ranked by three DFT steps each, in a film of 6 cation planes whose middle was held as in the bulk. The whole stack's atoms and its third cell vector were then relaxed in r²SCAN+rVV10, with PET-MAD proposing the steps. Every other method is a single point on that structure. A barrier is the distance from the Fermi level to the film's band edge, extrapolated to its outermost cations along the straight line of the electrostatic potential at its middle's atoms, whose slope is the field. In a polar (001) fluorite that line is fitted with a tail from each face, which falls to 31% a plane, so its field is the one that the middle would have without the faces' distortions. r²SCAN+rVV10's edges are those of a crystal that repeats the film's middle, on a Γ-centred mesh and without spin–orbit coupling. Each other method's edges are those, moved by its difference from r²SCAN+rVV10 in the bulk. r²SCAN+rVV10, PBEsol, LDA and RPBE, whose gaps are too small, are each self-consistent in the whole stack. The values with HSE06's edges keep r²SCAN+rVV10's potential and Fermi level in the stack. The polarisation is the Berry phase of the crystal that repeats the middle, and the displacement field adds the electrons' response to the film's field, by PBEsol's optical permittivity. A layer's offset is null where it lacks a fifth or more of the bulk's anions. A contact is a pair within 1.2 times the sum of its covalent radii, and isn't a bond where anions lie between two metals.", "known_errors": "These ideal interfaces miss our marks against measured ones, which are rough, oxidised and full of defects. Our 52 barriers with HSE06's edges are a mean of 0.6 eV (28%) off, counting three that we couldn't calculate as wholly wrong, and their changes between electrodes 0.47 eV (94%), with 71% of signs right. In GaN the Fermi level always came out too near the valence band, by up to 1.2 eV. In our own tests, HSE06 in the whole stack differed from its edges alone by a mean of 0.15 eV, and by up to 0.7 (25%). An electrode twice as thick moved two stacks' barriers by up to 0.07 eV (3%), and Quantum ESPRESSO matched VASP's PBEsol barriers to a mean of 0.01 eV (under 1%). The barriers' changes on switching also miss our mark. Eight are a mean of 0.7 eV (130%) from measured ones, which is worse than guessing no change. SrRuO₃'s screening length on BaTiO₃ is 2.1 and 3.4 times two measured ones. An electrode twice as thick moved two stacks' changes by 0.05 eV (14 and 10%). Faces of nearly the same energy can have very different barriers, and the search can miss a lower one. Between HfO₂, Hf₀.₅Zr₀.₅O₂ and ZrO₂ on one electrode, beyond the usual shift between those films, 30% of the barriers differed by over 0.25 eV (14% of their mean), and the worst by 2.5 eV, which can reverse the change on switching. So such a difference may come from the face that was found, and not from the film or electrode.", "numerical_checks": "The relaxation took 5 DFT points, and left a largest force of 0.021 eV/Å. With the faces' tails fitted, r²SCAN+rVV10's voltage across the film, as the top's barrier less the bottom's, is 1.28 V, where a plain line gives 0.94. A single point with spin ended with moments of up to 1.08 µB, on Co, and an energy 0.283 eV a cell lower. A finer k-mesh moves PBEsol's barriers by up to 0.015 eV (0.3% of its gap), and the voltage across the film from 1.155 to 1.166 V (by 1%). Spin moves r²SCAN+rVV10's barriers by up to 0.095 eV (1.9% of its gap), and the voltage across the film from 1.275 to 1.354 V (by 6%).", "doubts": ["The electrode is strained by up to 7.3%."], "the_film's_bulk": {"lattice": "stress-free", "atoms_in_its_cell": 12, "that_cell's_r²SCAN+rVV10_edges_A": [5.221, 5.012, 5.035], "angles_deg": [90.0, 90.0, 90.0], "gaps_eV": {"r²SCAN+rVV10": 4.95, "PBEsol": 4.36, "LDA": 4.28, "RPBE": 4.54, "TASK": 5.82, "HSE06": 6.12}, "the_polar_phase's_r²SCAN+rVV10_polarisation_across_the_film_uC_per_cm2": 54.8, "its_PBEsol_optical_permittivity": 5.0}, "the_electrodes": {"crystal": "CsCl-type CoAl", "face": "CoAl(110)", "r²SCAN+rVV10_bulk_a_b_c_A": [2.817, 2.817, 2.817], "principal_strains_to_fit_the_film_percent": [-5.6, -7.3], "atomic_planes": 5, "atoms_in_its_first_plane": {"Al": 8, "Co": 8}}, "on_switching": {"about": "The downward state is the upward one inverted. Each polarity has its own lowest interfaces, so these include any change in their bonding or registry, which a real electrode may not follow. The effective screening length is ε₀ times the barrier's change over the displacement field's, and is negative where that bonding outweighs the imperfect screening.", "either_electrode": {"electron_barrier_with_the_polarisation_pointing_away_less_towards_it_eV": {"r²SCAN+rVV10": -1.28, "PBEsol": -1.15, "LDA": -1.18, "RPBE": -1.21, "the_methods_agree_in_sign": "yes", "PBEsol_on_a_finer_k-mesh": -1.17, "r²SCAN+rVV10_with_spin": -1.35}, "r²SCAN+rVV10_effective_screening_length_A": -0.083}}, "polarised_upwards": {"outcome": "It stays polar, with 118% of the bulk's polarisation across its middle.", "between_the_outermost_cation_planes_A": 17.41, "barriers_at_the_bottom_and_top_eV": {"HSE06's edges on r²SCAN+rVV10's line-up": {"for_electrons": [2.03, 3.31], "for_holes": [4.18, 2.9]}, "r²SCAN+rVV10": {"for_electrons": [1.61, 2.89], "for_holes": [3.43, 2.15]}, "PBEsol": {"for_electrons": [1.41, 2.57], "for_holes": [3.05, 1.89]}, "LDA": {"for_electrons": [1.29, 2.47], "for_holes": [3.08, 1.91]}, "RPBE": {"for_electrons": [1.49, 2.7], "for_holes": [3.14, 1.93]}, "PBEsol_on_a_finer_k-mesh": {"for_electrons": [1.4, 2.56], "for_holes": [3.06, 1.9]}, "r²SCAN+rVV10_with_spin": {"for_electrons": [1.63, 2.98], "for_holes": [3.41, 2.06]}}, "upward_field_in_the_film_MV_per_cm": {"r²SCAN+rVV10": 7.3, "PBEsol": 6.6, "LDA": 6.8, "RPBE": 6.9}, "r²SCAN+rVV10_in_the_middle": {"upward_polarisation_of_its_structure_at_no_field_uC_per_cm2": 64.6, "upward_displacement_field_uC_per_cm2": 67.8, "strain_across_the_film_percent": -0.4}, "r²SCAN+rVV10_cation_planes_from_the_bottom": {"height_A": [0.0, 2.5, 5.02, 7.53, 10.04, 12.54, 15.02, 17.41], "cations'_offset_above_their_layer's_anions_A": [null, 0.33, 0.33, 0.33, 0.34, 0.35, 0.36, null], "that_offset_in_the_bulk_A": [0.29, 0.29, 0.29, 0.29, 0.29, 0.29, 0.29, 0.29], "states_at_the_Fermi_level_per_eV_and_cation": [0.029, 0.0018, 8.5e-05, 7.7e-06, 3.1e-05, 0.00043, 0.0039, 0.069], "cations'_mean_Bader_charge_e": [2.54, 2.66, 2.66, 2.66, 2.66, 2.66, 2.66, 2.37]}, "r²SCAN+rVV10_interfaces": {"bottom": {"outermost_cations_to_the_electrode's_first_plane_A": 2.83, "that_plane's_buckling_A": 0.85, "outermost_non-metals'_heights_beyond_those_cations_A": {"O": [1.21, 1.22, 1.22, 1.23, 1.39, 1.43]}, "contacts_from_the_film_to_the_electrode": [{"pair": "O–Al", "per_nm2": 10.2, "shortest_and_mean_A": [1.86, 1.92]}, {"pair": "O–Co", "per_nm2": 7.6, "shortest_and_mean_A": [1.93, 1.99]}, {"pair": "Hf–Al", "per_nm2": 16.6, "shortest_and_mean_A": [2.92, 3.24]}, {"pair": "Hf–Co", "per_nm2": 10.2, "shortest_and_mean_A": [3.14, 3.23]}], "Bader_charge_of_the_electrode's_nearer_half_e_per_nm2": 4.71, "outermost_non-metals'_mean_Bader_charges_e": {"O": -1.45}, "search": "PET-MAD relaxed 192 structures, and DFT tried 4. In J/m² over the chosen one they had 0.00, 0.07, 0.08, 0.06 in r²SCAN+rVV10, roughly, and 0.00, 0.05, 0.07, 0.08 on PET-MAD."}, "top": {"outermost_cations_to_the_electrode's_first_plane_A": 2.43, "that_plane's_buckling_A": 0.99, "outermost_non-metals'_heights_beyond_those_cations_A": {"O": [-0.01, 0.0, 0.17, 0.19, 0.5, 0.51]}, "contacts_from_the_film_to_the_electrode": [{"pair": "O–Al", "per_nm2": 2.5, "shortest_and_mean_A": [1.92, 1.93]}, {"pair": "O–Co", "per_nm2": 5.1, "shortest_and_mean_A": [2.03, 2.05]}, {"pair": "Hf–Co", "per_nm2": 20.4, "shortest_and_mean_A": [2.74, 3.08]}, {"pair": "Hf–Al", "per_nm2": 20.4, "shortest_and_mean_A": [2.8, 3.1]}], "the_film_is_reconstructed_here": "Its atoms under the outermost cations lie up to 0.5 Å from the bulk's sites.", "Bader_charge_of_the_electrode's_nearer_half_e_per_nm2": -1.14, "outermost_non-metals'_mean_Bader_charges_e": {"O": -1.32}, "search": "PET-MAD relaxed 192 structures, and DFT tried 4. In J/m² over the chosen one they had 0.05, 0.00, 0.06, 0.12 in r²SCAN+rVV10, roughly, and -0.00, 0.00, 0.01, 0.05 on PET-MAD."}}, "r²SCAN+rVV10_structure": {"formula": "O96Hf48Al40Co40", "cell_A": [[5.221, 0.0, 0.0], [0.0, 15.035, 0.0], [0.742, 4.216, 31.083]], "only_these_atoms_are_printed": "those from 0.7 Å inside the outermost cations' planes to 3.7 Å outside", "atoms_x_y_z_A": "Co 3.79 10.93 -3.06; Co 0.87 10.92 -3.05; Al 2.33 12.65 -3.04; Co 3.65 14.57 -2.96; Co 1.05 3.23 -2.95; Co 1.02 14.58 -2.95; Al 4.94 5.18 -2.94; Co 3.63 3.22 -2.93; Al 2.33 1.36 -2.87; Co 3.58 7.00 -2.85; Al 4.95 1.41 -2.85; Co 1.08 7.00 -2.84; Al 4.94 8.89 -2.81; Al 2.32 9.15 -2.69; Al 2.34 5.12 -2.25; Al 4.94 12.71 -2.21; O 3.63 8.51 -1.43; O 1.02 8.47 -1.39; O 3.67 13.68 -1.23; O 1.09 4.09 -1.22; O 0.99 13.63 -1.22; O 3.59 4.12 -1.21; Hf 5.04 9.94 -0.09; Hf 2.41 2.70 -0.07; Hf 5.02 14.95 -0.04; Hf 2.41 7.58 0.00; Hf 2.41 12.65 0.06; Hf 5.01 4.92 0.14; O 0.69 1.65 0.55; O 3.28 0.94 0.56; O 3.33 10.91 0.57; O 0.68 11.60 0.65; Hf 2.73 14.98 17.35; Hf 0.13 7.60 17.36; O 2.20 1.89 17.40; O 4.81 5.65 17.41; Hf 0.13 12.54 17.43; Hf 2.74 10.03 17.43; Hf 0.21 2.57 17.44; Hf 2.82 4.96 17.45; O 4.65 0.69 17.58; O 2.04 6.85 17.61; O 4.60 10.75 17.91; O 1.98 11.82 17.92; Al 2.83 2.06 19.21; Al 0.22 5.48 19.21; Co 4.39 0.10 19.54; Co 1.77 7.44 19.57; Co 4.43 11.31 19.86; Co 1.82 11.26 19.87; Al 3.10 13.21 19.90; Al 0.49 9.37 19.92; Co 1.81 0.05 19.93; Co 1.65 3.87 19.95; Co 4.24 3.69 19.95; Co 4.44 7.49 19.97; Al 0.49 13.25 20.12; Al 3.10 9.31 20.13; Al 0.43 1.91 20.17; Al 3.05 5.65 20.20"}}, "run_times": ["r²SCAN+rVV10 relaxation of the film's bulk crystal in VASP (12 atoms): 678 s on 32 vCPUs (AMD EPYC).", "r²SCAN+rVV10, PBEsol, LDA, RPBE, TASK band edges of the film's bulk crystal in VASP (12 atoms): 100 s on 32 vCPUs (AMD EPYC).", "HSE06 band edges of the film's bulk crystal in VASP (12 atoms): 1,671 s on 32 vCPUs (AMD EPYC).", "r²SCAN+rVV10 Berry phases and PBEsol optical permittivity of the film's bulk crystal in VASP (12 atoms): 1,045 s on 32 vCPUs (AMD EPYC).", "r²SCAN+rVV10 relaxation of an electrode's bulk crystal in VASP (2 atoms): 168 s on 16 vCPUs (AMD EPYC).", "search for an interface's structure with the learned potential PET-MAD, 2 runs (152 atoms): 1,241 to 1,248 s each on 32 vCPUs (AMD EPYC).", "first relaxation of a capacitor with the learned potential PET-MAD, 8 runs (188 to 224 atoms): 25 to 55 s each on 8 vCPUs (AMD EPYC).", "r²SCAN+rVV10 relaxation of a capacitor in VASP, with steps from PET-MAD, 8 runs (188 to 224 atoms): 2,601 to 5,003 s each on 32 vCPUs (AMD EPYC, Intel Xeon).", "r²SCAN+rVV10 single point of a capacitor in VASP, with Bader charges by critic2 (224 atoms): 2,464 s on 32 vCPUs (AMD EPYC).", "PBEsol, LDA, RPBE single points of a capacitor in VASP (224 atoms): 2,845 s on 32 vCPUs (AMD EPYC).", "PBEsol single point of a capacitor in VASP (224 atoms): 2,085 s on 32 vCPUs (AMD EPYC).", "r²SCAN+rVV10 single point of a capacitor with spin in VASP (224 atoms): 3,599 s on 32 vCPUs (AMD EPYC).", "single points of a capacitor in VASP, with no result: 2,495 s on 32 vCPUs (AMD EPYC).", "r²SCAN+rVV10 band edges and Berry phase of a crystal that repeats the film's middle in VASP (12 atoms): 101 s on 32 vCPUs (AMD EPYC)."]}